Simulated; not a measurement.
{"formula": "PdGeSbO6", "space_group": "C2/c", "property": "electric field gradients and quadrupole couplings", "method": {"name": "r²SCAN", "program": "dft", "known_error": "In our tests on 74 crystals, none a known magnet or with a U, 83 quadrupole couplings lay typically 10% from the measured ones, but small ones can be far off, and in four salts with nearly degenerate d orbitals Fe's Mössbauer splittings were mostly 1.6 to 3 times too large."}, "notes": ["The gradients are for atoms at rest. Vzz is the tensor's principal value of largest size. A coupling is the size of eQVzz/h, for the isotope's tabulated quadrupole moment Q (Stone, IAEA, INDC(NDS)-0833, 2021). A site's number counts its element's sites in the structure's order.", "Spin–orbit coupling is left out, which can move the gradients at and beside Sb. In our tests it moved some heavy elements' by next to nothing, and Bi's in Bi₂Se₃ by over half.", "The gradients are those of the magnetic state, whose order, uneven filling of the orbitals or slight distortion can give a site a gradient or an asymmetry that the structure's symmetry forbids. Where it makes a site's atoms differ, the largest is given. An NQR line leaves out the hyperfine field of that order, which would split it.", "The remaining notes are on the crystal's structure and ground state.", "r²SCAN can choose the wrong magnetic order, or give one to a crystal that really has none."], "caution": "Some of these results are doubtful; see the notes after them.", "structure": {"cell": {"a": 5.018, "b": 8.853, "c": 8.819, "beta": 91.29}, "sites": [["Pd", "4a", 0, 0, 0], ["Ge", "4e", 0, 0.3466, 0.25], ["Sb", "4e", 0, 0.6796, 0.25], ["O", "8f", 0.15, 0.4948, 0.8675], ["O", "8f", 0.1734, 0.1969, 0.3642], ["O", "8f", 0.1867, 0.1601, 0.8713]], "relaxed_in": "r²SCAN", "starting_structure": "a calculated one from the Alexandria database"}, "values": {"sites": {"Pd": {"Vzz_1e21_V_per_m2": null}, "Ge": {"Vzz_1e21_V_per_m2": 4.32, "asymmetry": 0.31, "isotope": "73Ge", "quadrupole_coupling_size_MHz": 20.5, "highest_NQR_line_MHz": 3.39}, "Sb": {"Vzz_1e21_V_per_m2": -9.6, "asymmetry": 0.88, "Vzz_axis": "at 13° to its shortest bond (to O)", "isotope": "121Sb", "quadrupole_coupling_size_MHz": 126, "highest_NQR_line_MHz": 34.0}, "O1": {"Vzz_1e21_V_per_m2": -13.7, "asymmetry": 0.39, "isotope": "17O", "quadrupole_coupling_size_MHz": 8.49, "highest_NQR_line_MHz": 2.48}, "O2": {"Vzz_1e21_V_per_m2": -12.7, "asymmetry": 0.11, "isotope": "17O", "quadrupole_coupling_size_MHz": 7.88, "highest_NQR_line_MHz": 2.36}, "O3": {"Vzz_1e21_V_per_m2": -13.9, "asymmetry": 0.51, "isotope": "17O", "quadrupole_coupling_size_MHz": 8.61, "highest_NQR_line_MHz": 2.47}}}, "ground_state": {"method": "r²SCAN", "program": "dft", "energy_above_hull_meV_per_atom": 78, "magnetic_order": "ferromagnetic", "kind_of_order_is_decided_in_this_method": false}, "notes_on_the_results": {"notes": ["In 10²¹ V/m², Vzz comes out as −9.56 (asymmetry 0.35) at Pd. That isn't given as a value, since it's what is left of large parts that cancel, on which our codes have disagreed.", "By Löwdin's projections, Sb's p orbital along the axis of Vzz holds 0.58 electrons, and the two across it 0.58 each on average. These counts move charge from anions to cations, so they compare only between sites with like neighbours, and to about 0.03 electron. In our tests an imbalance of under 0.2 electron followed the gradient poorly.", "Where the asymmetry is near 1, Vzz's sign and axis say little.", "The remaining notes are on the crystal's structure and ground state.", "The crystal's relaxation began in space group P-31c with 18 atoms in the primitive cell, and didn't keep that symmetry.", "The magnetic order is undecided, since the lowest states are too close to rank with confidence.", "The gap depends on the order: in r²SCAN and on the same k-points, another state, with opposed spins and no net moment, has a gap that is 0.30 eV wider.", "Without a U, the gap in r²SCAN of a compound with moments on an open d shell can be several times too narrow."]}, "run_times": {"this_property": ["r²SCAN single point with electric field gradients (36 atoms, 100 k-points, spin-polarised): 54 s on 16 vCPUs (AMD EPYC).", "r²SCAN single point (36 atoms, 100 k-points, spin-polarised): 73 s on 16 vCPUs (AMD EPYC).", "Together these used 34 vCPU-minutes."]}}